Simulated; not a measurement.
{"formula": "Ba3U2SnS9", "space_group": "P-3m1", "property": "refractive index and optical absorption", "method": {"name": "r²SCAN+rVV10 by independent particles, moved to HSE06's gap, without excitons, local fields, phonons or spin–orbit coupling", "program": "dft", "known_error": "We have no test on magnets, and in our tests on 54 other crystals with direct gaps over 1.2 eV, it missed the refractive index measured below the gap by 3% on average."}, "notes": ["Spin–orbit coupling, which is left out, splits a partly filled f shell, and may change the gap and this spectrum markedly.", "The onsets share the error of HSE06's gap. We have no test on such magnets, and in our tests on four magnetic dioxides of actinides HSE06 missed the measured gap by 0.3 eV on average.", "Coordinates of k are in the reciprocal axes of the conventional cell.", "The remaining notes are on the crystal's structure and ground state.", "A partly filled 5f shell has several states in r²SCAN, and a calculation can end in one that is up to 0.1 eV per atom above the lowest, with another gap and another ranking of the magnetic orders.", "The ground state's moments on uranium are the spins alone, without the orbital moments that spin–orbit coupling brings. The real moments on uranium, and their order, may be quite different, or they may vanish.", "r²SCAN puts the filled 5f levels of uranium too high and the empty ones too low, so the real gap may be much wider than r²SCAN's.", "With spin–orbit coupling a gap in r²SCAN+rVV10 is usually too narrow, so it needn't be nearer the real one than the gap without.", "r²SCAN+rVV10 can choose the wrong magnetic order, or give one to a crystal that really has none."], "caution": "Some of these results are doubtful; see the notes after them.", "structure": {"cell": {"a": 7.304, "c": 8.958}, "sites": [["Ba", "1a", 0, 0, 0], ["Ba", "2d", "1/3", "2/3", 0.3416], ["U", "2d", "1/3", "2/3", 0.8272], ["Sn", "1b", 0, 0, 0.5], ["S", "3e", 0.5, 0, 0], ["S", "6i", 0.1664, 0.8336, 0.6663]], "relaxed_in": "r²SCAN+rVV10", "starting_structure": "a calculated one from the Alexandria database"}, "values": {"refractive_index_at_long_wavelengths": 3.45, "electronic_permittivity": 11.9, "refractive_index_at_589_nm": 1.94, "refractive_index_at_589_nm_by_polarisation": {"across c": 2.0, "along c": 1.81}, "birefringence_at_long_wavelengths": 0.383, "birefringence_at_589_nm": 0.193, "abbe_number": null, "onset_of_direct_absorption_at_1_per_μm_eV": 1.24, "onset_above_band_gap_eV": 0.29, "onset_of_direct_absorption_at_10_per_μm_eV": 1.24, "direct_absorption_at_589_nm_per_μm": 9.7, "efficiency_of_an_ideal_solar_cell_0.5_μm_thick_by_direct_absorption_percent": 22.7}, "ground_state": {"method": "r²SCAN+rVV10", "program": "dft", "energy_above_hull_meV_per_atom": 91, "magnetic_order": "antiferromagnetic"}, "notes_on_the_results": {"notes": ["Every transition is moved up by 0.63 eV, which makes the least direct gap 1.24 eV, as in HSE06. The band gap in HSE06 is 0.95 eV, and without phonons nothing is absorbed between the two.", "The transition across r²SCAN+rVV10's least direct gap, at a point near k = (0.03, 0.24, 0.46), is weak: its Kane energy 2|p|²/m is 0.34 eV, as a mean over polarisations (0.50 across c and 0.02 along c). The first transition at that point whose mean Kane energy is 1 eV or more lies 2.84 eV higher. But absorption is strong just above that gap, so the transition across the least direct gap doesn't describe the edge.", "Up to 8 eV, the mean ε₂, smoothed by 0.1 eV, has peaks of 33 at 1.3 eV, 5.6 at 4.1 eV and 8.5 at 5.5 eV.", "Light of 589 nm lies above the direct gap, so the index there is the real part of a complex one, which we haven't tested and which can change fast with the wavelength. The mean index rises by 1.8503 from 656 to 486 nm, for an Abbe number of 0.5, which doesn't count, since the crystal absorbs at or near those wavelengths.", "Sunlight (AM1.5G) offers 51.0 mA/cm² above the band gap of 0.95 eV, of which a film 500 nm thick on a mirror, with no reflection at its front, absorbs 37.7 by direct transitions. With only the radiative loss of a perfect absorber with that gap, a film's efficiency would be 22.7%. That is as uncertain as the absorption near the edge.", "The shift exceeds the gap that it corrects, so the strength of the absorption near the edge is uncertain. Where that absorption is strong, the index is uncertain too, even at long wavelengths. In a magnet one shift for all transitions is crude, and those within an ion's own shell, which colour many such crystals, are missing. With uranium, spin–orbit coupling could lower the edge by anything from almost nothing to about 1.2 eV, and no value from this spectrum is corrected for that. If p, d or f levels of uranium form a band edge, spin–orbit coupling mixes them, which can brighten a weak or forbidden transition, though not one that parity forbids. r²SCAN+rVV10 misplaces the f levels of uranium, so the transitions from or to them are unreliable.", "The remaining notes are on the crystal's structure and ground state.", "Against the structure on which the magnetic orders were first compared, the lowest one's relaxation shifts atoms by up to 0.13 Å."]}, "run_times": {"this_property": ["HSE06 single point with band energies, 2 runs (15 atoms, 18 k-points, bands at 4 k-points, spin-polarised): 5.1 to 5.5 min each on 16 vCPUs (Intel Xeon).", "PBEsol+U single point, 5 runs (15 atoms, 9 k-points, spin-polarised): 23 s to 7.4 min each on 4 vCPUs (Intel Xeon), summing to 14 min.", "PBEsol+U search for the lowest filling of the orbitals (15 atoms, 9 k-points, spin-polarised, light settings): 7.8 min on 4 vCPUs (Intel Xeon).", "r²SCAN+rVV10 single point with independent-particle optics, 2 runs (15 atoms, 5×5×5 k-mesh, spin-polarised): 46 s (1 k-point for the optics, 63 empty bands) and 12 min (113 empty bands, k·p interpolation between the k-points) on 16 vCPUs (AMD EPYC).", "Together these used 7.7 vCPU-hours."]}}